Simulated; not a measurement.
{"material": "amorphous La₀.₆Ta₀.₄O₁.₉ on 4H-SiC", "family": "amorphous insulators on GaN and silicon carbide", "design": {"channel": "4H-SiC", "host": "La", "guest": "Ta", "share": 0.4, "nitrogen": 0}, "what": "one cell of amorphous La₀.₆Ta₀.₄O₁.₉", "formula": "La19Ta13O61", "method": "Quenched from the melt with the learned potential PET-MAD, which also gave the vibrations, and relaxed with its cell in r²SCAN (our DFT code). The gap with vibrations is from one snapshot, so its difference from the gap at rest is noisy. A gap is at Γ. It passes over one filled level for every 20 anions, and up to as many empty ones that are spread over fewer than ten atoms. The optical permittivity is from r²SCAN in VASP.", "check_against_measurements": {"summary": "Barriers for holes were compared with 18 photoemission values from three groups, mostly of simple oxides on GaN. A change of insulator within one group's values was 0.63 eV off, against 1.03 eV for predicting no change, but among the metal oxides alone it was hardly better than predicting no change. Barriers for electrons failed the same check (1.6 eV off, no better than no change), and oxynitrides, the interface's own dipole and the other properties are unchecked.", "properties": {"barrier for holes": {"bar": "missed, with an error in a change of 0.63 eV, where 0.5 was allowed and predicting no change gives 1.03", "least_change_taken_as_resolved": "0.65 eV"}}, "failed": {"barrier for electrons": "an error in a change of 1.63 eV, against a bar of 0.50 and 1.60 for predicting no change"}}, "known_limit": "Against 12 measured cases on GaN and SiC, ten of this method's conduction edges were within about 0.8 eV, as often high as low. MgO's was about 3 eV too low, and that of an oxide of Al and Ti 1.5 eV too high. So a change in the barrier for electrons between insulators was no better than predicting none.", "caveats": ["By our own rule, a cell is partly crystallised if its cations' strongest Bragg peak is over half a perfect crystal's. Glassy ones have 0.15 to 0.4 of it, and some lie between.", "The hybrid's gaps of these glasses can miss those of real films by about 2 eV either way. Silica's is 9.9 eV against a measured 8.9 (Afanas'ev and Stesmans, 2000), and MgO's barriers on GaN are 2.3 eV for holes and 0.1 for electrons, against a measured 1.2 and 2.8 (Supardan and colleagues, 2019)."], "quench_ps": 13.8, "partly_crystallised": false, "density_g_cm3": 6.702, "optical_permittivity_zz": 4.035, "gap_ev": {"r2scan": 4.341, "hse06": 5.398, "dielectric_dependent_pbe0": 6.133, "dielectric_dependent_pbe0_with_vibrations": 5.879}, "cations": {"La": {"anions_around": 7.158, "median_bond_angstrom": 2.492}, "Ta": {"anions_around": 5.385, "median_bond_angstrom": 1.951}}, "largest_force_left_ev_angstrom": 0.041, "structure_from_learned_potential": {"lattice_angstrom": [[11.367, 0.0, 0.0], [0.0, 11.367, 0.0], [0.0, 0.0, 11.367]], "sites_fractional": [["Ta", 0.7578, 0.0569, 0.0054], ["La", 0.553, 0.9623, 0.2108], ["O", 0.938, 0.4582, 0.0173], ["La", 0.6755, 0.7952, 0.5005], ["O", 0.4554, 0.4355, 0.5557], ["O", 0.7577, 0.0557, 0.17], ["O", 0.1344, 0.2315, 0.4924], ["La", 0.2362, 0.143, 0.3332], ["O", 0.7142, 0.3135, 0.7377], ["Ta", 0.4073, 0.3972, 0.3984], ["O", 0.3911, 0.2974, 0.2493], ["O", 0.5329, 0.1722, 0.0747], ["La", 0.5081, 0.0983, 0.509], ["O", 0.9762, 0.6741, 0.2], ["O", 0.4857, 0.7775, 0.1739], ["O", 0.0887, 0.9895, 0.2507], ["O", 0.2258, 0.7857, 0.3917], ["O", 0.0213, 0.5761, 0.7871], ["O", 0.808, 0.7366, 0.6524], ["O", 0.8782, 0.7614, 0.4129], ["La", 0.685, 0.4186, 0.5299], ["O", 0.6174, 0.3956, 0.0846], ["Ta", 0.833, 0.661, 0.2765], ["O", 0.544, 0.1504, 0.7036], ["Ta", 0.7175, 0.1472, 0.6936], ["O", 0.0828, 0.2846, 0.9419], ["Ta", 0.9833, 0.2228, 0.5603], ["O", 0.1784, 0.4921, 0.0637], ["O", 0.7972, 0.553, 0.4061], ["O", 0.6974, 0.5092, 0.8831], ["La", 0.5462, 0.9415, 0.8115], ["Ta", 0.334, 0.8624, 0.5028], ["Ta", 0.553, 0.2809, 0.1994], ["Ta", 0.0792, 0.3526, 0.0856], ["O", 0.6495, 0.927, 0.0074], ["O", 0.0471, 0.7506, 0.6098], ["La", 0.0448, 0.8827, 0.4326], ["O", 0.3706, 0.3484, 0.9939], ["O", 0.044, 0.3416, 0.6707], ["La", 0.578, 0.3247, 0.8927], ["La", 0.3013, 0.161, 0.9835], ["Ta", 0.1752, 0.9393, 0.1189], ["O", 0.7702, 0.5499, 0.154], ["O", 0.8209, 0.5048, 0.6772], ["O", 0.8869, 0.3214, 0.4783], ["La", 0.2266, 0.9701, 0.7629], ["O", 0.8947, 0.1613, 0.7024], ["O", 0.1756, 0.2416, 0.1595], ["O", 0.6788, 0.1141, 0.8664], ["O", 0.2383, 0.6253, 0.8752], ["O", 0.9502, 0.0717, 0.4831], ["Ta", 0.1476, 0.6728, 0.7296], ["Ta", 0.7244, 0.6302, 0.7694], ["O", 0.4276, 0.5871, 0.0533], ["O", 0.454, 0.7421, 0.4798], ["O", 0.8235, 0.7189, 0.8836], ["O", 0.8865, 0.9867, 0.9456], ["O", 0.1988, 0.9669, 0.5467], ["O", 0.3758, 0.9845, 0.8918], ["La", 0.2524, 0.327, 0.6534], ["Ta", 0.8003, 0.3832, 0.1156], ["La", 0.7927, 0.1302, 0.3518], ["La", 0.0291, 0.6563, 0.9936], ["O", 0.5588, 0.4206, 0.3397], ["O", 0.0879, 0.8066, 0.8362], ["O", 0.3852, 0.9769, 0.3884], ["O", 0.5845, 0.72, 0.8196], ["O", 0.6556, 0.963, 0.4016], ["O", 0.2146, 0.5464, 0.6397], ["O", 0.3587, 0.2479, 0.4714], ["O", 0.9462, 0.3236, 0.1909], ["O", 0.6972, 0.1921, 0.5315], ["La", 0.6229, 0.6811, 0.0502], ["La", 0.9027, 0.8735, 0.766], ["La", 0.9083, 0.3703, 0.8224], ["O", 0.7201, 0.9739, 0.6724], ["O", 0.4365, 0.9392, 0.6242], ["O", 0.7306, 0.3021, 0.2462], ["O", 0.1858, 0.776, 0.1059], ["O", 0.4136, 0.4718, 0.8154], ["O", 0.7183, 0.7659, 0.2277], ["O", 0.5735, 0.1584, 0.3115], ["La", 0.9499, 0.5789, 0.5526], ["La", 0.3264, 0.6811, 0.2405], ["O", 0.3017, 0.5114, 0.359], ["La", 0.4286, 0.6181, 0.6633], ["O", 0.2824, 0.7753, 0.6675], ["Ta", 0.3288, 0.5049, 0.9583], ["O", 0.6257, 0.6025, 0.6221], ["O", 0.3156, 0.0127, 0.1559], ["O", 0.7909, 0.2605, 0.998], ["O", 0.2576, 0.1747, 0.7758], ["O", 0.1421, 0.0126, 0.9802]]}, "structure_after_r2scan": {"lattice_angstrom": [[11.697, 0.261, 0.089], [0.261, 11.173, 0.237], [0.089, 0.237, 11.324]], "sites_fractional": [["Ta", 0.765, 0.0682, 0.003], ["La", 0.5688, 0.9502, 0.2084], ["O", 0.9306, 0.4609, 0.0185], ["La", 0.6603, 0.772, 0.4849], ["O", 0.4725, 0.4321, 0.5638], ["O", 0.7675, 0.0567, 0.1694], ["O", 0.1245, 0.2105, 0.492], ["La", 0.2417, 0.1454, 0.3335], ["O", 0.706, 0.3333, 0.7286], ["Ta", 0.4022, 0.3974, 0.4172], ["O", 0.3869, 0.3086, 0.2635], ["O", 0.506, 0.2164, 0.0676], ["La", 0.5093, 0.0936, 0.5142], ["O", 0.919, 0.7345, 0.1295], ["O", 0.5063, 0.7607, 0.1716], ["O", 0.0959, 0.992, 0.2622], ["O", 0.2368, 0.7995, 0.3894], ["O", 0.0456, 0.5511, 0.7984], ["O", 0.7976, 0.763, 0.6315], ["O", 0.963, 0.6952, 0.3615], ["La", 0.6816, 0.4311, 0.5206], ["O", 0.6186, 0.4147, 0.083], ["Ta", 0.8352, 0.6766, 0.2582], ["O", 0.5402, 0.1593, 0.7069], ["Ta", 0.7074, 0.1643, 0.6931], ["O", 0.0679, 0.2762, 0.9376], ["Ta", 0.9743, 0.2136, 0.5545], ["O", 0.1637, 0.4833, 0.052], ["O", 0.7787, 0.5836, 0.4118], ["O", 0.7227, 0.5168, 0.8818], ["La", 0.5562, 0.9502, 0.822], ["Ta", 0.3324, 0.8629, 0.5119], ["Ta", 0.5447, 0.2975, 0.2056], ["Ta", 0.068, 0.3469, 0.0776], ["O", 0.6502, 0.9507, 0.0134], ["O", 0.0602, 0.6999, 0.5853], ["La", 0.0532, 0.8682, 0.4343], ["O", 0.3334, 0.3548, 0.9035], ["O", 0.0306, 0.3453, 0.6503], ["La", 0.5787, 0.338, 0.8939], ["La", 0.2989, 0.1568, 0.9813], ["Ta", 0.1841, 0.93, 0.1358], ["O", 0.7684, 0.5532, 0.1655], ["O", 0.8371, 0.5207, 0.6686], ["O", 0.8849, 0.32, 0.4639], ["La", 0.2376, 0.9406, 0.7824], ["O", 0.8839, 0.1691, 0.7], ["O", 0.1773, 0.2403, 0.1525], ["O", 0.6761, 0.1359, 0.871], ["O", 0.2489, 0.6405, 0.8794], ["O", 0.9383, 0.0579, 0.4925], ["Ta", 0.1488, 0.6518, 0.7192], ["Ta", 0.7427, 0.6443, 0.7611], ["O", 0.3945, 0.5496, 0.1003], ["O", 0.4496, 0.7349, 0.4754], ["O", 0.8521, 0.7222, 0.854], ["O", 0.8825, 0.9903, 0.9293], ["O", 0.1913, 0.9509, 0.5608], ["O", 0.3852, 0.9794, 0.9052], ["La", 0.2317, 0.3061, 0.6666], ["Ta", 0.7995, 0.3863, 0.1181], ["La", 0.7834, 0.1247, 0.354], ["La", 0.0273, 0.6649, 0.9801], ["O", 0.5438, 0.4308, 0.3369], ["O", 0.0849, 0.7966, 0.8061], ["O", 0.381, 0.9884, 0.4021], ["O", 0.6083, 0.734, 0.8272], ["O", 0.6498, 0.9694, 0.4162], ["O", 0.248, 0.5192, 0.6709], ["O", 0.3503, 0.2486, 0.4878], ["O", 0.9397, 0.3156, 0.1908], ["O", 0.6863, 0.2045, 0.5275], ["La", 0.5876, 0.6308, 0.0297], ["La", 0.899, 0.894, 0.7428], ["La", 0.9035, 0.3764, 0.819], ["O", 0.7199, 0.9914, 0.6888], ["O", 0.4356, 0.928, 0.6335], ["O", 0.7218, 0.3074, 0.249], ["O", 0.1976, 0.764, 0.1301], ["O", 0.4677, 0.533, 0.8819], ["O", 0.726, 0.7963, 0.2769], ["O", 0.5689, 0.157, 0.2993], ["La", 0.9603, 0.5404, 0.5157], ["La", 0.3482, 0.6787, 0.2634], ["O", 0.2904, 0.5128, 0.3919], ["La", 0.4355, 0.6098, 0.6782], ["O", 0.2843, 0.7558, 0.6612], ["Ta", 0.3179, 0.5104, 0.965], ["O", 0.6285, 0.6061, 0.6301], ["O", 0.3195, 0.0041, 0.1645], ["O", 0.7894, 0.2632, 0.002], ["O", 0.2375, 0.1455, 0.7818], ["O", 0.1509, 0.9959, 0.9891]]}, "run_times": ["r²SCAN and HSE06 on the channel's crystal in our DFT code (8 atoms): 8 s on 16 vCPUs (Intel Xeon).", "melt, quench and vibrations of the glass with PET-MAD, 6 runs (93 atoms): 707 to 1,874 s each on 4 vCPUs (AMD EPYC, Intel Xeon).", "r²SCAN relaxation of the glass in our DFT code, 6 runs (93 atoms): 169 to 746 s each on 16 vCPUs (AMD EPYC, Intel Xeon).", "levels of the glass in our DFT code, once with HSE06 and twice with dielectric-dependent PBE0, 6 runs (93 atoms): 213 to 417 s each on 16 vCPUs (AMD EPYC, Intel Xeon).", "melt and quench of the insulator on the channel with PET-MAD, 10 runs (267 atoms): 1,206 to 1,917 s each on 16 vCPUs (AMD EPYC).", "r²SCAN relaxation of the stack in our DFT code, 10 runs (363 atoms): 194 to 410 s each on 16 vCPUs (AMD EPYC, Intel Xeon)."]}